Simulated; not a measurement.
{"fragment": "CH3N", "formula": "CH3N", "face": "Ir(111)", "about": "Part of a network of reactions for the thermal atomic layer deposition of Ir on itself. The slab was cut from the crystal at rev-vdW-DF2's lattice (a = 3.859 Å), and is 11.1 Å thick, with its lowest 67% of atoms held. In rev-vdW-DF2's tests of this slab with Cl, CO and an adatom, a finer k-mesh than the energies' moved an energy of adsorption by up to 0.02 eV (1.0%), a wider cell (where the site was the same) by 0.05 eV (2.3%), and more held layers by 0.06 eV (2.9%), where the percentages are of those energies' mean size.", "method": "Plane-wave PAW DFT. rev-vdW-DF2 made the structures and vibrations, from starts that learned potentials proposed, and r²SCAN+rVV10, optB88-vdW and RPBE are single points on those structures. optB88-vdW is close kin to rev-vdW-DF2, so their agreement shows little, and RPBE has no dispersion, so it binds large fragments too weakly. A star marks what is adsorbed. Each fragment is alone in its cell on a clean face, where a film that grows is crowded and rough. Energies are electronic, with no zero-point energy unless they say so. The slab is Ir96, with its lowest 64 atoms held, in a cell of 1.03 nm² by 27.5 Å, with a dipole correction. Its k-mesh is 2×2 shifted for structures and 3×3 shifted for energies, which are extrapolated from a Gaussian smearing of 0.2 eV. Each energy had a search for lower electronic states. rev-vdW-DF2's also tested for a magnet, and the other methods have spin only where it found one. Free molecules and solids were relaxed in rev-vdW-DF2 too, in cells and meshes of their own, and each method has one cutoff for them and the slab. Atoms count as bonded within 1.22 times the sum of their covalent radii plus 0.1 Å, and hollows of different stacking aren't told apart. Wavenumbers are with the slab held still, so by the reduced mass the stretch of a bond to one of its atoms is too low, by up to about half where that atom is much the lighter.", "search": "The learned potential PET-MAD relaxed 40 starts, which were made by docking it at random sites. It then tried 16 changes to the lowest. Another learned potential relaxed 96 more starts. DFT relaxed 2 of the proposed structures.", "known_errors": ["Against 9 binding energies of H, O and small molecules on Ru, Rh and Ir, derived from measurements, the mean absolute error was 0.33 eV (29% of the mean size) in rev-vdW-DF2, 0.49 (43%) in r²SCAN+rVV10, 0.33 (29%) in optB88-vdW and 0.29 (25%) in RPBE. In rev-vdW-DF2, all of them were too strong. RPBE's error is mostly that of NH₃ and two alkanes, which it binds too weakly or not at all. In rev-vdW-DF2, 7 differences between them of over 0.2 eV (0.61 on average) were 25% off, and 100% had the right sign. So rev-vdW-DF2 missed our pass mark (0.2 eV and 25%, with differences under 50% off and 85% right in sign). Trends between faces are barely tested. No measured case had a halogen, a precursor or a large ligand, or was on Mo or a compound.", "A random 75 early fragments were searched again, about three times as hard and from another seed. In rev-vdW-DF2 that found a state over 0.1 eV lower (3% of a mean formation energy) in 6 of them, by at most 0.8 eV. The larger ones among them had had about 50 to 65 starts on PET-MAD, where later ones have 112."], "first_starts_that_became_something_else_on_PET-MAD": {"CN* + 3 H*": 2, "HCN* + 2 H*": 1}, "formation_energy_eV": {"reaction": "CH4(g) + NH3(g) → CH3N* + 2 H2(g)", "rev-vdW-DF2": 0.34, "r²SCAN+rVV10": 0.41, "optB88-vdW": 0.34, "RPBE": 1.18, "range": "0.84 eV, 148% of their mean size (0.07 eV without RPBE)", "signs": "agree"}, "in_rev-vdW-DF2": {"bonded": "N to 3 Ir", "bonds_to_the_slab_Å": {"N5–Ir(s)": [2.02, 2.03, 2.03]}, "own_bonds_Å": {"C1–H2": 1.1, "C1–H3": 1.1, "C1–H4": 1.1, "C1–N5": 1.46}, "bader_charge_e": -0.44, "bader_charges_e": {"C1": 0.34, "H2": 0.04, "H3": 0.04, "H4": 0.04, "N5": -0.91}, "work_function_eV": {"clean": 5.75, "with_it": 5.14}, "d_band_centre_of_the_bonded_atoms_when_clean_eV": -2.13, "largest_move_of_a_slab_atom_Å": 0.11, "wavenumbers_cm-1": "156 156 196 398 447 449 1061 1076 1077 1375 1415 1415 2929 3005 3006", "poses_and_their_eV_above_it_on_the_structures_mesh": [["N to 3 Ir", 0.0], ["N to 3 Ir", 0.04]], "structure_Å": "C1 0.00 0.00 2.78; H2 0.90 -0.52 3.15; H3 0.00 1.04 3.15; H4 -0.90 -0.52 3.15; N5 0.00 0.00 1.32; Ir(s) 0.01 -1.61 0.09; Ir(s) -1.39 0.80 0.10; Ir(s) 1.40 0.79 0.09"}, "run_times": ["a search for a fragment's poses with the learned potential PET-MAD (101 atoms): 263 s on 16 vCPUs (AMD EPYC).", "relaxations with a learned potential, and not DFT (101 atoms): 9 s on one shared H100.", "rev-vdW-DF2 relaxation of a slab, 3 runs (96 to 101 atoms): 58 to 141 s each on 16 vCPUs (AMD EPYC).", "rev-vdW-DF2 single point on a slab, with a search for lower electronic states, 3 runs (96 to 101 atoms): 30 to 785 s each on 16 vCPUs (AMD EPYC).", "r²SCAN+rVV10 single point on a slab, with a search for lower electronic states, 2 runs (96 to 101 atoms): 206 to 299 s each on 16 vCPUs (AMD EPYC).", "optB88-vdW single point on a slab, with a search for lower electronic states, 2 runs (96 to 101 atoms): 52 to 126 s each on 16 vCPUs (AMD EPYC).", "RPBE single point on a slab, with a search for lower electronic states, 2 runs (96 to 101 atoms): 39 to 81 s each on 16 vCPUs (AMD EPYC).", "rev-vdW-DF2 force constants of an adsorbate by finite differences in the DFT code (101 atoms): 870 s on 16 vCPUs (AMD EPYC)."]}